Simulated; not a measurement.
{"material": "amorphous Sb₃₅Ge₁₃Se₂₇Te₂₅", "nominal_atomic_percent": {"Ge": 13.0, "Sb": 35.0, "Se": 27.0, "Te": 25.0}, "how_its_cells_were_made": "A learned potential (a NEP) cooled 6 melts of about 100 atoms (starting temperature 1200 K) at 0.7 to 2.1 K/ps, under 0.3 GPa, and another, PET-MAD, annealed them. VASP, in r²SCAN+rVV10 without spin, then relaxed each glass's atoms and volume at 0 K. The melts were cooled under a load, which was chosen to bring six trial glasses near their measured densities. So fast a quench leaves more disorder than a real glass has, and the composition may really crystallise or unmix.", "cell": "Number 1 of 6. One cell's values scatter about the glass's.", "atoms_in_the_cell": {"Ge": 13, "Sb": 34, "Se": 26, "Te": 24}, "structure": {"method": "A learned potential's quench, last relaxed in r²SCAN+rVV10 by our DFT code.", "cubic_cell_side_angstrom": 14.499, "positions_angstrom": {"Ge": [[6.03, 13.49, 10.57], [8.26, 11.59, 8.57], [14.04, 14.22, 6.46], [11.96, 4.79, 1.87], [8.12, 5.48, 9.94], [3.21, 8.8, 8.88], [10.99, 7.57, 13.09], [10.36, 8.39, 8.02], [13.55, 6.75, 3.34], [5.69, 2.2, 0.87], [6.15, 9.53, 6.24], [11.87, 2.43, 6.24], [5.88, 0.39, 4.44]], "Sb": [[7.17, 0.36, 2.09], [0.34, 8.18, 11.91], [9.9, 1.82, 1.76], [8.93, 9.81, 2.14], [13.57, 6.61, 9.78], [4.23, 5.96, 14.07], [6.22, 5.82, 6.28], [9.29, 9.59, 10.18], [2.73, 8.07, 4.28], [13.8, 2.06, 9.87], [10.8, 0.64, 8.18], [3.78, 3.4, 3.95], [14.05, 3.76, 7.18], [1.92, 2.27, 13.65], [10.28, 3.55, 12.54], [0.08, 7.49, 0.87], [12.56, 10.84, 4.57], [6.33, 2.19, 12.71], [7.38, 2.0, 9.42], [8.44, 1.47, 6.75], [13.32, 11.15, 8.85], [0.49, 12.42, 4.55], [2.86, 5.11, 10.07], [0.17, 1.92, 3.2], [0.79, 14.16, 12.67], [1.91, 0.67, 10.15], [3.26, 12.65, 1.21], [9.59, 6.17, 5.18], [12.8, 12.61, 0.6], [6.09, 12.3, 0.43], [11.43, 11.21, 11.08], [4.22, 12.82, 7.45], [5.05, 8.38, 1.22], [8.05, 8.44, 13.12]], "Se": [[1.73, 13.11, 8.5], [3.26, 7.06, 11.74], [12.77, 8.79, 7.88], [9.7, 3.37, 9.89], [5.19, 14.2, 12.65], [11.19, 6.41, 10.98], [6.11, 4.22, 9.0], [1.69, 6.87, 8.4], [10.55, 3.69, 4.62], [8.0, 7.54, 1.11], [0.21, 8.23, 4.92], [10.5, 13.3, 1.56], [10.54, 6.02, 7.6], [4.96, 0.46, 8.97], [0.13, 13.59, 2.18], [2.44, 12.23, 13.27], [3.45, 1.25, 1.08], [12.62, 9.48, 12.74], [12.69, 6.03, 14.17], [12.24, 1.35, 11.72], [5.62, 2.5, 5.55], [6.03, 7.78, 4.48], [3.84, 2.98, 12.01], [11.38, 7.64, 3.93], [12.66, 0.86, 4.57], [9.65, 4.39, 1.13]], "Te": [[1.13, 10.41, 10.42], [0.19, 4.58, 4.43], [10.75, 12.46, 7.25], [2.52, 9.79, 1.8], [13.03, 2.43, 0.95], [5.94, 7.73, 8.32], [12.63, 10.11, 1.86], [5.39, 11.13, 9.87], [7.28, 13.48, 6.18], [7.7, 5.07, 12.66], [1.43, 1.74, 6.48], [0.33, 4.32, 11.35], [9.25, 1.05, 13.54], [2.0, 5.43, 1.25], [6.42, 10.94, 2.92], [5.73, 4.53, 2.15], [10.4, 12.69, 4.16], [5.31, 9.8, 13.31], [3.01, 9.99, 6.38], [9.1, 9.28, 5.94], [3.57, 13.77, 4.56], [8.65, 13.55, 10.47], [9.21, 10.9, 14.0], [3.42, 5.31, 5.99]]}}, "density": {"method": "The volume that VASP's r²SCAN+rVV10 gave after the learned potential's quench.", "known_error": "It was about 4% under the measured density in 32 chalcogenide glasses and films.", "g_per_cm3": 5.56}, "thermal_conductivity": {"method": "Calculated by the harmonic theory of Allen and Feldman, in r²SCAN+rVV10 without spin, by our plane-wave PAW DFT code. That relaxed the cell's atoms again at its volume, to 0.003 eV/Å, and found its force constants by perturbation theory, at 300 eV and Γ. They were interpolated to 4×4×4 wavevectors, with the long-ranged forces of the Born charges. A mode's diffusivity sums its couplings to the others by the heat flux, and we gave that sum's delta function a Gaussian's standard deviation of 0.32 meV, which is four spacings of the lower half of the modes. The modes have Bose–Einstein statistics, and the structure is frozen at every temperature. Anharmonicity, the long free paths of sound waves, any electrons' heat and a film's interfaces are left out.", "known_error": "It usually reads low, and it failed its check on changes. For about 35 chalcogenide glasses and films at room temperature, it gave a median of about 0.75 of the measured value, and 0.6 to 1.15 for eight in ten. Most bulk selenides read about 0.7, as did Ge₂Sb₂Te₅, the best-measured film, while one laboratory's films and two Te-rich glasses mostly read high. It followed the changes among bulk Ge–Ga–Se glasses, but among like tellurides it did worse than assuming none. Other temperatures are unchecked, and many such glasses soften or crystallise below 600 K.", "at_300_k_w_per_m_k": 0.172, "along_x_y_and_z_at_300_k_w_per_m_k": [0.174, 0.174, 0.167], "by_temperature_w_per_m_k": {"100 K": 0.158, "150 K": 0.166, "200 K": 0.169, "250 K": 0.171, "300 K": 0.172, "400 K": 0.172, "500 K": 0.173, "600 K": 0.173}}, "dielectric_response": {"method": "Perturbation theory in r²SCAN+rVV10 by our DFT code, on one shifted k-point, with the ions' part from the harmonic modes at Γ. One soft mode can dominate that part in a cell.", "known_error": "These weren't checked against measurements, and defect levels in a quenched cell's gap can inflate them. In 99 chalcogenide cells the electronic constant was a median 6% above that of a method in VASP, and the static one 9%. In this cell, the program warned that the k-points may be too few for this response.", "electronic_dielectric_constant": 16.7, "static_dielectric_constant": 42.1, "mean_born_charges_e": {"Ge": 2.24, "Sb": 2.56, "Se": -2.64, "Te": -1.99}}, "notes_on_the_results": {"remarks": ["1 of the 6 melts showed Bragg peaks at first, and ended amorphous only when cooled again, faster."]}, "run_times": ["r²SCAN+rVV10 relaxation, perturbation theory with a field and Allen–Feldman sums in our DFT code (97 atoms): 1,174 s on 16 vCPUs (AMD EPYC)."]}